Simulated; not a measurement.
{"formula": "Ca3Ga2P4", "space_group": "Pnnm", "property": "phonon spectrum", "method": {"name": "harmonic phonons by finite displacements in r²SCAN", "program": "The DFT code for the forces and phonopy 4.13 for the interpolation, with our own scripts for the force constants and sums", "known_error": "In our tests of r²SCAN on insulators without moments, the highest optical frequency at Γ, without any longitudinal shift, was typically 1.3% from the measured one (91 crystals) and the entropy at 298 K 1.2% (62), with nine in ten within about 6 and 4%, but one soft polar mode was 30% too low."}, "notes": ["The force constants are from frozen waves at 8 distinct wavevectors, on a superlattice that is at least 8 Å across.", "The LO–TO splitting is from Born charges and ε∞ found by perturbation theory with r²SCAN.", "The optical frequencies at Γ are without the shift of the longitudinal modes.", "On a superlattice under 10 Å across the displacements may be off by 5% or more, since it has few of the long waves on which they rest.", "The sums over the modes are given whether or not the crystal survives to each temperature, and leave out anharmonicity and thermal expansion.", "An instability between the calculated wavevectors could be missed, as could a weak one to a uniform strain.", "The Debye temperature is that of a Debye spectrum with the same mean frequency, and can lie far from the usual one, which rests on the sound waves.", "The dispersion's lines are in the reciprocal axes of the conventional cell, and run from Γ up to the wave that doubles the primitive cell. A point with * is interpolated, which is least sure for the lowest branches, and can make a real mode imaginary. At ζ = 0 the longitudinal modes have their shift for that direction. On a superlattice under 10 Å across, a low mode with * can be off by half or more, as one was in our test of HfVGe.", "Wavevectors q are in the reciprocal axes of the conventional cell."], "values": {"has_imaginary_modes": false, "highest_frequency_cm-1": 379, "optical_frequencies_at_gamma_cm-1": [54, 77, 82, 83, 92, 95, 115, 115, 129, 130, 133, 134, 137, 137, 142, 144, 158, 159, 165, 166, 172, 180, 181, 191, 199, 201, 214, 214, 220, 241, 245, 252, 258, 264, 264, 270, 270, 276, 278, 278, 291, 292, 311, 312, 317, 324, 339, 339, 343, 351, 368], "highest_longitudinal_frequency_at_gamma_cm-1": 379, "frequencies_at_zone_boundary_cm-1": {"q = (0, 1/2, 0)": [34, 34, 44, 44, 65, 65, 94, 94, 95, 95, 126, 126, 132, 132, 134, 134, 142, 142, 143, 143, 164, 164, 177, 177, 183, 183, 197, 197, 199, 199, 222, 222, 242, 242, 257, 257, 266, 266, 268, 268, 277, 277, 291, 291, 311, 311, 317, 317, 335, 335, 346, 346, 370, 370], "q = (1/2, 0, 0)": [56, 56, 79, 79, 80, 80, 91, 91, 94, 94, 114, 114, 133, 133, 135, 135, 149, 149, 151, 151, 161, 161, 176, 176, 181, 181, 204, 204, 213, 213, 218, 218, 245, 245, 249, 249, 262, 262, 270, 270, 273, 273, 285, 285, 308, 308, 318, 318, 333, 333, 351, 351, 360, 360], "q = (1/2, 1/2, 0)": [56, 56, 77, 77, 85, 85, 88, 88, 105, 105, 115, 115, 120, 120, 133, 133, 145, 145, 149, 149, 168, 168, 176, 176, 189, 189, 200, 200, 206, 206, 224, 224, 245, 245, 249, 249, 264, 264, 268, 268, 274, 274, 285, 285, 309, 309, 320, 320, 333, 333, 352, 352, 359, 359], "q = (1/2, 0, 1/2)": [87, 87, 91, 91, 102, 102, 109, 109, 115, 115, 141, 141, 154, 154, 155, 155, 161, 161, 168, 168, 171, 171, 185, 185, 193, 193, 204, 204, 212, 212, 224, 224, 245, 245, 266, 266, 267, 267, 283, 283, 296, 296, 302, 302, 310, 310, 310, 310, 316, 316, 325, 325, 335, 335], "q = (1/2, 1/2, 1/2)": [87, 87, 91, 91, 101, 101, 109, 109, 114, 114, 143, 143, 150, 150, 154, 154, 167, 167, 168, 168, 171, 171, 186, 186, 190, 190, 205, 205, 208, 208, 229, 229, 242, 242, 266, 266, 268, 268, 284, 284, 296, 296, 302, 302, 309, 309, 310, 310, 317, 317, 325, 325, 335, 335], "q = (0, 0, 1/2)": [102, 102, 108, 108, 113, 113, 121, 121, 128, 128, 135, 135, 142, 142, 153, 153, 156, 156, 172, 172, 172, 172, 184, 184, 186, 186, 200, 200, 200, 200, 217, 217, 228, 228, 259, 259, 267, 267, 289, 289, 298, 298, 298, 298, 308, 308, 314, 314, 318, 318, 322, 322, 340, 340], "q = (0, 1/2, 1/2)": [103, 103, 106, 106, 113, 113, 121, 121, 127, 127, 141, 141, 142, 142, 146, 146, 157, 157, 172, 172, 172, 172, 182, 182, 194, 194, 197, 197, 203, 203, 212, 212, 229, 229, 258, 258, 267, 267, 289, 289, 298, 298, 299, 299, 308, 308, 315, 315, 317, 317, 322, 322, 340, 340]}, "dispersion_cm-1": {"(ζ, 0, 0)": {"ζ = 0": [0, 0, 0, 54, 77, 82, 83, 95, 100, 115, 120, 129, 130, 133, 134, 137, 137, 142, 144, 158, 159, 165, 166, 172, 180, 181, 191, 199, 213, 214, 220, 232, 241, 245, 252, 258, 264, 264, 270, 270, 276, 278, 278, 291, 300, 311, 312, 324, 339, 339, 341, 343, 351, 379], "ζ = 1/4*": [40, 45, 49, 61, 72, 86, 86, 93, 102, 104, 119, 119, 130, 130, 134, 141, 143, 145, 148, 155, 157, 172, 172, 173, 178, 179, 195, 201, 211, 219, 221, 226, 244, 247, 248, 250, 263, 263, 270, 270, 274, 276, 280, 289, 304, 310, 316, 322, 331, 338, 344, 349, 358, 371], "ζ = 1/2": [56, 56, 79, 79, 80, 80, 91, 91, 94, 94, 114, 114, 133, 133, 135, 135, 149, 149, 151, 151, 161, 161, 176, 176, 181, 181, 204, 204, 213, 213, 218, 218, 245, 245, 249, 249, 262, 262, 270, 270, 273, 273, 285, 285, 308, 308, 318, 318, 333, 333, 351, 351, 360, 360]}, "(0, ζ, 0)": {"ζ = 0": [0, 0, 0, 54, 77, 82, 83, 92, 95, 115, 115, 129, 130, 133, 134, 137, 137, 142, 144, 158, 159, 165, 167, 172, 180, 181, 191, 200, 201, 213, 214, 226, 241, 245, 256, 258, 264, 264, 270, 270, 276, 278, 291, 292, 309, 312, 317, 321, 324, 339, 343, 351, 368, 371], "ζ = 1/4*": [17, 23, 34, 48, 63, 87, 87, 90, 95, 105, 118, 130, 131, 132, 133, 139, 139, 139, 143, 149, 164, 166, 171, 174, 179, 187, 189, 199, 200, 208, 216, 226, 241, 244, 256, 258, 265, 265, 269, 269, 277, 278, 291, 292, 309, 312, 317, 318, 329, 338, 343, 349, 369, 371], "ζ = 1/2": [34, 34, 44, 44, 65, 65, 94, 94, 95, 95, 126, 126, 132, 132, 134, 134, 142, 142, 143, 143, 164, 164, 177, 177, 183, 183, 197, 197, 199, 199, 222, 222, 242, 242, 257, 257, 266, 266, 268, 268, 277, 277, 291, 291, 311, 311, 317, 317, 335, 335, 346, 346, 370, 370]}, "(0, 0, ζ)": {"ζ = 0": [0, 0, 0, 54, 77, 82, 83, 92, 95, 115, 115, 129, 130, 133, 134, 137, 137, 142, 144, 158, 159, 165, 166, 173, 180, 181, 191, 199, 201, 213, 214, 220, 241, 245, 252, 258, 264, 267, 270, 270, 278, 278, 291, 292, 311, 312, 317, 324, 339, 339, 343, 351, 351, 368], "ζ = 1/4*": [74, 76, 79, 86, 96, 97, 99, 116, 117, 129, 130, 135, 136, 137, 142, 150, 152, 157, 165, 165, 166, 168, 176, 181, 181, 194, 196, 200, 203, 203, 209, 212, 220, 224, 266, 269, 270, 276, 276, 283, 284, 286, 291, 292, 307, 312, 314, 318, 325, 330, 338, 338, 339, 344], "ζ = 1/2": [102, 102, 108, 108, 113, 113, 121, 121, 128, 128, 135, 135, 142, 142, 153, 153, 156, 156, 172, 172, 172, 172, 184, 184, 186, 186, 200, 200, 200, 200, 217, 217, 228, 228, 259, 259, 267, 267, 289, 289, 298, 298, 298, 298, 308, 308, 314, 314, 318, 318, 322, 322, 340, 340]}}, "density_of_states": {"bin_width_cm-1": 20, "percent_of_modes": [0, 0, 1, 3, 6, 8, 7, 9, 9, 7, 8, 4, 1, 9, 8, 8, 7, 3, 0]}, "mean_frequency_cm-1": 208, "mean_frequency_by_element_cm-1": {"Ca": 177, "Ga": 162, "P": 254}, "debye_temperature_of_the_mean_frequency_K": 398, "widest_gap_cm-1": 0, "zero_point_energy_meV_per_atom": 38.6, "vibrational_free_energy_meV_per_atom": {"50 K": 38, "100 K": 36, "200 K": 21, "298 K": -4, "600 K": -121, "1000 K": -336}, "vibrational_entropy_J_per_K_mol_atoms": {"50 K": 2.0, "100 K": 8.0, "200 K": 19.8, "298 K": 28.5, "600 K": 45.0, "1000 K": 57.6}, "isochoric_heat_capacity_J_per_K_mol_atoms": {"50 K": 4.8, "100 K": 13.0, "200 K": 20.4, "298 K": 22.7, "600 K": 24.4, "1000 K": 24.7}, "isochoric_specific_heat_at_298_K_J_per_g_K": 0.533, "mean_on_site_force_constant_N_per_m": {"Ca": 83, "Ga": 132, "P": 128}, "rms_displacement_along_one_axis_at_298_K_Å": {"Ca": 0.102, "Ga": 0.088, "P": 0.087}, "rms_displacement_along_one_axis_at_0_K_Å": {"Ca": 0.053, "Ga": 0.043, "P": 0.051}, "rms_displacement_by_axis_at_298_K_Å": {"Ca": {"a": 0.122, "b": 0.093, "c": 0.088}, "Ga": {"a": 0.091, "b": 0.084, "c": 0.088}, "P": {"a": 0.099, "b": 0.082, "c": 0.08}}}, "structure": {"cell": {"a": 6.474, "b": 15.304, "c": 4.01}, "sites": [["Ca", "2a", 0, 0, 0], ["Ca", "4g", 0.2856, 0.1974, 0], ["Ga", "4g", 0.1304, 0.4148, 0], ["P", "4g", 0.2333, 0.5654, 0], ["P", "4g", 0.2507, 0.836, 0]], "relaxed_in": "r²SCAN", "starting_structure": "a calculated one from the Alexandria database"}, "ground_state": {"method": "r²SCAN", "program": "dft", "energy_above_hull_meV_per_atom": 0, "magnetic_order": "none"}, "notes_on_the_results": {"notes": ["The zone's boundary is listed only where a wave doubles the cell. The softest mode there has 39% of its kinetic energy on Ga, 32% on P and 29% on Ca, and moves the atoms mostly along a.", "The spectrum has no gap wider than 6 cm⁻¹.", "The remaining notes are on the crystal's structure and ground state.", "At its size, the gap in r²SCAN is typically 20 to 40% too narrow, by our tests, and can be under half the real one."]}, "run_times": {"this_property": ["r²SCAN single point (18 atoms, 128 k-points): 57 s on 4 vCPUs (Intel Xeon).", "r²SCAN single point, 78 runs: from 12 s (18 atoms, 128 k-points) to 1.8 min (36 atoms, 64 k-points) on 16 vCPUs, summing to 68 min.", "r²SCAN DFPT permittivity and Born charges with their ground state (18 atoms, 56 k-points, 416-point k-mesh for the density and further k-points of its own for the field's response): 1.9 min on 16 vCPUs (AMD EPYC).", "phonopy, phonon spectrum and thermal properties from given force constants (18 atoms): 6 s on 4 vCPUs (Intel Xeon).", "phonopy, phonon density of states from given force constants (18 atoms): 2 s on 4 vCPUs (Intel Xeon).", "phonopy, phonon dispersion from given force constants (18 atoms): 2 s on 4 vCPUs (Intel Xeon).", "Together these used 19 vCPU-hours."]}}